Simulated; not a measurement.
{"material": "amorphous Hf₂La₂O₇ on GaAs", "family": "amorphous insulators on silicon, germanium and other cubic channels", "design": {"channel": "GaAs", "host": "Hf", "guest": "La", "share": 0.5, "nitrogen": 0}, "what": "one periodic stack of amorphous Hf₂La₂O₇ and GaAs(001), with two interfaces", "formula": "Ga48Hf22La22As40O89", "method": "A stack is periodic, with two abrupt interfaces on GaAs(001), and has no native oxide, interlayer, hydrogen or fixed charge. Both of the channel's faces end in Ga. The insulator has just enough extra anions to take the electrons of the faces' cut bonds. The insulator was melted and quenched between the faces by the learned potential PET-MAD, with every mass set to 25 u, under restraints that keep the channel whole, its back bonds free of anions, the anions apart and the film unpolarised. Then r²SCAN relaxed it for up to about eight steps at one k-point, with the channel's inner planes held, and lined up the two sides by the potentials at their atoms. The insulator's edges are medians over 6 cells of the glass alone, which PET-MAD quenched and r²SCAN relaxed. They are from PBE0 with 1/ε∞ of exact exchange, in one snapshot of PET-MAD's zero-point and 300 K vibrations. The channel's edges are HSE06's at r²SCAN's lattice, with the valence edge raised as spin–orbit coupling raises r²SCAN's. The code is our DFT code, but for the channel's lattice and spin–orbit shift and the glass's ε∞, which are VASP's.", "check_against_measurements": {"summary": "This method failed its check, against internal photoemission from one group on 12 channels and photoemission from seven groups on silicon. Between channels, a change in the insulator's conduction edge over the channel's valence edge was 0.68 eV off (root mean square), where 0.5 was allowed and predicting no change gives 0.70. A change of insulator was 0.69 eV off for electrons, against 0.64, and 0.87 for holes, against 0.92. Without silica, both were about twice as far off as predicting no change. Against internal photoemission, the conduction edges of insulators other than silica lay 0.5 eV too low on silicon, on average, and 0.5 eV too high on germanium. Barriers for holes were 0.7 eV too high on average, and Al₂O₃'s and HfO₂'s on silicon 0.9 to 2.3 eV too high. Nine of the alloy channels weren't compared, SiGe among them. The channel's gap, which the barrier for electrons subtracts, is unchecked, as are the density, the permittivity and the bonds.", "properties": {}}, "caveats": ["The potential feels no long-range field, and it sets where the ions near the interface end up, and so the interface's dipole. Melting eight pairs again in r²SCAN moved their mean barriers by up to 0.7 eV, and the standard errors leave that out.", "A stack has a gap if r²SCAN gives it over 0.3 eV at its one k-point. The others are averaged in, and the mean is unsound if they are the majority.", "By our own rule, a cell is partly crystallised if its cations' strongest Bragg peak is over half a perfect crystal's. Glassy ones have 0.15 to 0.4 of it, and some lie between.", "The hybrid's gaps of these glasses can miss those of real films by about 2 eV either way. Silica's is 9.9 eV against a measured 8.9 (Afanas'ev and Stesmans, 2000)."], "against_photoemission": "This very pair wasn't compared. In the check's AlLaO₃ on GaAs, the insulator's conduction edge over the channel's valence edge is 0.48 eV above one group's measured value, and the barrier for holes is 0.13 eV below what follows from that group's gap of the insulator. This design may miss by another amount.", "this_stack": {"electron_barrier_ev": 2.227, "hole_barrier_ev": 2.305, "r2scan_gap_at_one_k_point_ev": 1.18}, "mean_of_all_stacks": {"electron_barrier_ev": 1.934, "hole_barrier_ev": 2.599, "percent_with_a_gap": 100.0}, "partly_crystallised": false, "strongest_bragg_peak_of_the_cations": 0.288, "mean_atom_of_the_channel_faces": {"bonds_to_insulator_anions": 1.938, "bonds_to_insulator_cations": 0.0, "bonds_along_the_face": 0.0, "share_with_under_four_bonds": 0.062}, "largest_force_left_ev_angstrom": 0.067, "quench_ps": 13.8, "structure_from_learned_potential": {"lattice_angstrom": [[11.336, 0.0, 0.0], [0.0, 11.336, 0.0], [0.0, 0.0, 32.652]], "sites_fractional": [["Ga", 0.0304, 0.0262, 0.4395], ["Ga", 0.2389, 0.2366, 0.4398], ["Ga", 0.0104, 0.5298, 0.4402], ["Ga", 0.2356, 0.7184, 0.4346], ["Ga", 0.5081, 0.024, 0.4319], ["Ga", 0.7445, 0.2231, 0.4328], ["Ga", 0.5442, 0.5136, 0.436], ["Ga", 0.7081, 0.7536, 0.4404], ["As", 0.1208, 0.3788, 0.3978], ["As", 0.374, 0.1387, 0.3906], ["As", 0.1344, 0.878, 0.3951], ["As", 0.3815, 0.6101, 0.3937], ["As", 0.6393, 0.3715, 0.3904], ["As", 0.8869, 0.1182, 0.3906], ["As", 0.6111, 0.8755, 0.3901], ["As", 0.8711, 0.6419, 0.3959], ["Ga", 0.0021, 0.2542, 0.3486], ["Ga", 0.253, 0.0018, 0.3485], ["Ga", 0.0019, 0.7553, 0.3501], ["Ga", 0.2497, 0.4944, 0.3494], ["Ga", 0.5033, 0.2553, 0.3468], ["Ga", 0.7515, 0.9968, 0.348], ["Ga", 0.4933, 0.7438, 0.3474], ["Ga", 0.7594, 0.5072, 0.3488], ["As", 0.125, 0.125, 0.3038], ["As", 0.375, 0.375, 0.3038], ["As", 0.125, 0.625, 0.3038], ["As", 0.375, 0.875, 0.3038], ["As", 0.625, 0.125, 0.3038], ["As", 0.875, 0.375, 0.3038], ["As", 0.625, 0.625, 0.3038], ["As", 0.875, 0.875, 0.3038], ["Ga", 0.0, 0.0, 0.2604], ["Ga", 0.25, 0.25, 0.2604], ["Ga", 0.0, 0.5, 0.2604], ["Ga", 0.25, 0.75, 0.2604], ["Ga", 0.5, 0.0, 0.2604], ["Ga", 0.75, 0.25, 0.2604], ["Ga", 0.5, 0.5, 0.2604], ["Ga", 0.75, 0.75, 0.2604], ["As", 0.125, 0.375, 0.217], ["As", 0.375, 0.125, 0.217], ["As", 0.125, 0.875, 0.217], ["As", 0.375, 0.625, 0.217], ["As", 0.625, 0.375, 0.217], ["As", 0.875, 0.125, 0.217], ["As", 0.625, 0.875, 0.217], ["As", 0.875, 0.625, 0.217], ["Ga", 0.0, 0.25, 0.1736], ["Ga", 0.25, 0.0, 0.1736], ["Ga", 0.0, 0.75, 0.1736], ["Ga", 0.25, 0.5, 0.1736], ["Ga", 0.5, 0.25, 0.1736], ["Ga", 0.75, 0.0, 0.1736], ["Ga", 0.5, 0.75, 0.1736], ["Ga", 0.75, 0.5, 0.1736], ["As", 0.125, 0.125, 0.1302], ["As", 0.375, 0.375, 0.1302], ["As", 0.125, 0.625, 0.1302], ["As", 0.375, 0.875, 0.1302], ["As", 0.625, 0.125, 0.1302], ["As", 0.875, 0.375, 0.1302], ["As", 0.625, 0.625, 0.1302], ["As", 0.875, 0.875, 0.1302], ["Ga", 0.9994, 0.9999, 0.0837], ["Ga", 0.2453, 0.2549, 0.0882], ["Ga", 0.9971, 0.4989, 0.0853], ["Ga", 0.244, 0.7576, 0.0881], ["Ga", 0.4979, 0.0016, 0.0884], ["Ga", 0.7524, 0.2519, 0.0872], ["Ga", 0.4975, 0.5006, 0.0892], ["Ga", 0.7576, 0.7478, 0.0853], ["As", 0.1266, 0.3757, 0.0412], ["As", 0.3742, 0.1323, 0.0478], ["As", 0.1319, 0.8756, 0.04], ["As", 0.3665, 0.6262, 0.047], ["As", 0.6252, 0.3816, 0.0479], ["As", 0.8813, 0.1421, 0.0393], ["As", 0.6303, 0.89, 0.0427], ["As", 0.8783, 0.6201, 0.0377], ["Ga", 0.0367, 0.2397, 0.9918], ["Ga", 0.2562, 0.0222, 0.0013], ["Ga", 0.036, 0.7203, 0.9983], ["Ga", 0.2538, 0.5004, 0.9993], ["Ga", 0.4889, 0.2673, 0.0074], ["Ga", 0.7217, 0.055, 0.0011], ["Ga", 0.5332, 0.7179, 0.0184], ["Ga", 0.7267, 0.5074, 0.9984], ["O", 0.8503, 0.3726, 0.7768], ["O", 0.5972, 0.1574, 0.9804], ["Hf", 0.8637, 0.8872, 0.9097], ["O", 0.4633, 0.7997, 0.6733], ["Hf", 0.3901, 0.8618, 0.5116], ["Hf", 0.9225, 0.2132, 0.8105], ["O", 0.0193, 0.3754, 0.6639], ["O", 0.5908, 0.9228, 0.8055], ["O", 0.001, 0.8338, 0.6395], ["O", 0.6977, 0.0243, 0.5487], ["La", 0.2278, 0.1193, 0.5343], ["La", 0.6213, 0.7437, 0.8467], ["O", 0.0195, 0.3086, 0.9418], ["Hf", 0.4595, 0.0108, 0.7728], ["La", 0.2159, 0.6958, 0.7682], ["O", 0.3443, 0.0055, 0.8269], ["Hf", 0.2961, 0.8669, 0.6856], ["La", 0.5463, 0.946, 0.9322], ["O", 0.0824, 0.7062, 0.559], ["Hf", 0.8844, 0.0891, 0.7195], ["O", 0.6014, 0.4802, 0.764], ["La", 0.0997, 0.4691, 0.5575], ["La", 0.8849, 0.0058, 0.6136], ["O", 0.1282, 0.1086, 0.9789], ["La", 0.1822, 0.5327, 0.6794], ["La", 0.5105, 0.4841, 0.9325], ["O", 0.3466, 0.5641, 0.7247], ["O", 0.9415, 0.7389, 0.7828], ["O", 0.0457, 0.5373, 0.8902], ["Hf", 0.7047, 0.8098, 0.5541], ["Hf", 0.7756, 0.0383, 0.4941], ["O", 0.7031, 0.7585, 0.7039], ["O", 0.4413, 0.1647, 0.5546], ["O", 0.5525, 0.28, 0.721], ["O", 0.7758, 0.1857, 0.6095], ["O", 0.2414, 0.511, 0.6146], ["O", 0.5783, 0.0388, 0.6333], ["La", 0.7293, 0.2253, 0.9201], ["Hf", 0.3295, 0.5424, 0.8475], ["O", 0.0148, 0.3357, 0.8428], ["O", 0.3263, 0.7392, 0.4797], ["O", 0.0026, 0.543, 0.7331], ["Hf", 0.6091, 0.1611, 0.5845], ["O", 0.2674, 0.0341, 0.6741], ["La", 0.4573, 0.1531, 0.6766], ["O", 0.3702, 0.7093, 0.8169], ["O", 0.1406, 0.1235, 0.465], ["O", 0.264, 0.7975, 0.6277], ["O", 0.1994, 0.1921, 0.8885], ["O", 0.5578, 0.3202, 0.8943], ["O", 0.2808, 0.4265, 0.8932], ["O", 0.3267, 0.8961, 0.7478], ["O", 0.7086, 0.4174, 0.9524], ["O", 0.5518, 0.4166, 0.4811], ["O", 0.8082, 0.2163, 0.4856], ["La", 0.4433, 0.7181, 0.6053], ["La", 0.9493, 0.5496, 0.8146], ["Hf", 0.4635, 0.3195, 0.5209], ["O", 0.7944, 0.9696, 0.6843], ["La", 0.5617, 0.6121, 0.7067], ["O", 0.5216, 0.7938, 0.5441], ["La", 0.9522, 0.7424, 0.5074], ["O", 0.3219, 0.0066, 0.9505], ["Hf", 0.3073, 0.8435, 0.8541], ["O", 0.7779, 0.2196, 0.8501], ["O", 0.3486, 0.1473, 0.7547], ["O", 0.6987, 0.8116, 0.908], ["O", 0.5305, 0.2828, 0.6249], ["O", 0.1513, 0.6198, 0.9717], ["O", 0.3863, 0.3926, 0.9833], ["Hf", 0.6853, 0.0625, 0.8269], ["O", 0.0882, 0.0229, 0.5905], ["O", 0.5113, 0.5643, 0.8677], ["La", 0.1449, 0.1955, 0.641], ["O", 0.941, 0.9739, 0.4836], ["O", 0.3161, 0.3196, 0.6636], ["O", 0.9736, 0.7787, 0.8696], ["O", 0.2663, 0.907, 0.5506], ["O", 0.1615, 0.76, 0.7035], ["Hf", 0.1108, 0.3642, 0.8928], ["O", 0.4859, 0.5478, 0.6413], ["La", 0.6346, 0.4205, 0.8307], ["O", 0.5434, 0.995, 0.7179], ["La", 0.1704, 0.0496, 0.7691], ["O", 0.759, 0.0055, 0.9494], ["O", 0.9905, 0.1035, 0.6712], ["O", 0.1818, 0.8836, 0.8974], ["La", 0.369, 0.364, 0.7499], ["O", 0.0203, 0.0669, 0.8218], ["O", 0.6072, 0.6197, 0.9839], ["Hf", 0.6287, 0.8975, 0.672], ["O", 0.7342, 0.8504, 0.4875], ["O", 0.9754, 0.9506, 0.7486], ["O", 0.7647, 0.6528, 0.541], ["O", 0.7163, 0.473, 0.6878], ["O", 0.1852, 0.541, 0.8127], ["O", 0.651, 0.8082, 0.6149], ["La", 0.408, 0.2069, 0.8599], ["O", 0.8169, 0.9378, 0.8486], ["Hf", 0.7024, 0.3597, 0.7316], ["La", 0.8219, 0.3669, 0.6314], ["O", 0.2603, 0.6748, 0.8858], ["O", 0.9496, 0.5087, 0.4929], ["O", 0.1691, 0.368, 0.731], ["O", 0.3131, 0.2773, 0.4887], ["O", 0.5428, 0.1535, 0.806], ["O", 0.6006, 0.0805, 0.8844], ["O", 0.461, 0.8401, 0.884], ["O", 0.6523, 0.6145, 0.4602], ["O", 0.1057, 0.6519, 0.4595], ["Hf", 0.995, 0.3667, 0.7251], ["O", 0.6481, 0.0905, 0.4525], ["O", 0.8741, 0.8639, 0.5607], ["O", 0.1619, 0.274, 0.5753], ["O", 0.6331, 0.3082, 0.5487], ["O", 0.8326, 0.262, 0.7038], ["O", 0.7561, 0.5756, 0.8376], ["Hf", 0.4017, 0.4104, 0.6185], ["O", 0.9139, 0.4391, 0.5759], ["O", 0.9759, 0.7787, 0.9492], ["O", 0.4038, 0.438, 0.5582], ["O", 0.1507, 0.8577, 0.8118], ["O", 0.4235, 0.999, 0.4789], ["O", 0.7938, 0.1106, 0.7779], ["Hf", 0.1481, 0.0478, 0.9181], ["La", 0.924, 0.7793, 0.7072], ["Hf", 0.9719, 0.8844, 0.8155], ["O", 0.407, 0.3874, 0.8206], ["Hf", 0.0973, 0.6962, 0.9075], ["O", 0.9768, 0.024, 0.9137], ["La", 0.7578, 0.4561, 0.5146], ["Hf", 0.123, 0.844, 0.5944], ["O", 0.0105, 0.1991, 0.7544]]}, "structure_after_r2scan": {"lattice_angstrom": [[11.336, 0.0, 0.0], [0.0, 11.336, 0.0], [0.0, 0.0, 32.652]], "sites_fractional": [["Ga", 0.025, 0.0193, 0.4354], ["Ga", 0.234, 0.2296, 0.438], ["Ga", 0.004, 0.5253, 0.438], ["Ga", 0.2282, 0.7156, 0.4315], ["Ga", 0.5073, 0.0205, 0.4313], ["Ga", 0.745, 0.2097, 0.4344], ["Ga", 0.5376, 0.509, 0.4342], ["Ga", 0.7022, 0.7485, 0.4368], ["As", 0.1186, 0.376, 0.3966], ["As", 0.374, 0.1368, 0.3897], ["As", 0.1333, 0.8757, 0.3921], ["As", 0.3779, 0.6079, 0.3922], ["As", 0.6402, 0.3653, 0.3914], ["As", 0.8848, 0.1174, 0.3882], ["As", 0.6067, 0.8737, 0.3879], ["As", 0.8674, 0.6393, 0.3939], ["Ga", 0.0013, 0.2536, 0.3481], ["Ga", 0.2535, 0.0014, 0.348], ["Ga", 0.0004, 0.7534, 0.3493], ["Ga", 0.2468, 0.4921, 0.3489], ["Ga", 0.5038, 0.2549, 0.3472], ["Ga", 0.7489, 0.9952, 0.3477], ["Ga", 0.4901, 0.7411, 0.3468], ["Ga", 0.7559, 0.503, 0.349], ["As", 0.125, 0.125, 0.3038], ["As", 0.375, 0.375, 0.3038], ["As", 0.125, 0.625, 0.3038], ["As", 0.375, 0.875, 0.3038], ["As", 0.625, 0.125, 0.3038], ["As", 0.875, 0.375, 0.3038], ["As", 0.625, 0.625, 0.3038], ["As", 0.875, 0.875, 0.3038], ["Ga", 0.0, 0.0, 0.2604], ["Ga", 0.25, 0.25, 0.2604], ["Ga", 0.0, 0.5, 0.2604], ["Ga", 0.25, 0.75, 0.2604], ["Ga", 0.5, 0.0, 0.2604], ["Ga", 0.75, 0.25, 0.2604], ["Ga", 0.5, 0.5, 0.2604], ["Ga", 0.75, 0.75, 0.2604], ["As", 0.125, 0.375, 0.217], ["As", 0.375, 0.125, 0.217], ["As", 0.125, 0.875, 0.217], ["As", 0.375, 0.625, 0.217], ["As", 0.625, 0.375, 0.217], ["As", 0.875, 0.125, 0.217], ["As", 0.625, 0.875, 0.217], ["As", 0.875, 0.625, 0.217], ["Ga", 0.0, 0.25, 0.1736], ["Ga", 0.25, 0.0, 0.1736], ["Ga", 0.0, 0.75, 0.1736], ["Ga", 0.25, 0.5, 0.1736], ["Ga", 0.5, 0.25, 0.1736], ["Ga", 0.75, 0.0, 0.1736], ["Ga", 0.5, 0.75, 0.1736], ["Ga", 0.75, 0.5, 0.1736], ["As", 0.125, 0.125, 0.1302], ["As", 0.375, 0.375, 0.1302], ["As", 0.125, 0.625, 0.1302], ["As", 0.375, 0.875, 0.1302], ["As", 0.625, 0.125, 0.1302], ["As", 0.875, 0.375, 0.1302], ["As", 0.625, 0.625, 0.1302], ["As", 0.875, 0.875, 0.1302], ["Ga", 0.9994, 0.9994, 0.0835], ["Ga", 0.2447, 0.2551, 0.0877], ["Ga", 0.9966, 0.4992, 0.0852], ["Ga", 0.2439, 0.7576, 0.0873], ["Ga", 0.4976, 0.001, 0.088], ["Ga", 0.7512, 0.2526, 0.087], ["Ga", 0.4974, 0.5006, 0.0886], ["Ga", 0.7572, 0.7475, 0.0852], ["As", 0.1228, 0.3739, 0.0405], ["As", 0.3709, 0.1297, 0.0469], ["As", 0.1307, 0.876, 0.0387], ["As", 0.3644, 0.624, 0.0454], ["As", 0.6236, 0.3807, 0.0466], ["As", 0.8776, 0.1403, 0.039], ["As", 0.6293, 0.8882, 0.0421], ["As", 0.8754, 0.6186, 0.0376], ["Ga", 0.0281, 0.2374, 0.9914], ["Ga", 0.2518, 0.0244, 0.9987], ["Ga", 0.03, 0.7212, 0.998], ["Ga", 0.2497, 0.4977, 0.9981], ["Ga", 0.4857, 0.2644, 0.0067], ["Ga", 0.7182, 0.0535, 0.0003], ["Ga", 0.5325, 0.7156, 0.0169], ["Ga", 0.7264, 0.5057, 0.9966], ["O", 0.8434, 0.3769, 0.7738], ["O", 0.5934, 0.1559, 0.9791], ["Hf", 0.8543, 0.8845, 0.9091], ["O", 0.4538, 0.7983, 0.6725], ["Hf", 0.3848, 0.8573, 0.5096], ["Hf", 0.9128, 0.2161, 0.8081], ["O", 0.9983, 0.3596, 0.6589], ["O", 0.5813, 0.9215, 0.804], ["O", 0.9886, 0.8233, 0.6357], ["O", 0.651, 0.0116, 0.5431], ["La", 0.2167, 0.1143, 0.5328], ["La", 0.6078, 0.7449, 0.8479], ["O", 0.0084, 0.304, 0.9408], ["Hf", 0.4488, 0.011, 0.7728], ["La", 0.203, 0.6982, 0.7691], ["O", 0.3355, 0.0054, 0.8267], ["Hf", 0.2872, 0.8646, 0.6858], ["La", 0.5369, 0.9497, 0.9328], ["O", 0.0684, 0.7129, 0.5561], ["Hf", 0.8726, 0.0838, 0.7192], ["O", 0.5917, 0.4811, 0.7632], ["La", 0.0765, 0.4588, 0.5591], ["La", 0.877, 0.9969, 0.6148], ["O", 0.12, 0.1072, 0.9774], ["La", 0.1699, 0.542, 0.6772], ["La", 0.508, 0.4801, 0.9328], ["O", 0.3348, 0.5663, 0.7232], ["O", 0.9527, 0.7274, 0.7824], ["O", 0.035, 0.5358, 0.8898], ["Hf", 0.6874, 0.8109, 0.5519], ["Hf", 0.7737, 0.0208, 0.4969], ["O", 0.6918, 0.754, 0.701], ["O", 0.4186, 0.1624, 0.5539], ["O", 0.533, 0.2846, 0.7208], ["O", 0.76, 0.1696, 0.6042], ["O", 0.2215, 0.5, 0.6119], ["O", 0.5588, 0.0329, 0.6317], ["La", 0.7266, 0.2239, 0.9191], ["Hf", 0.3198, 0.5404, 0.8478], ["O", 0.0046, 0.3361, 0.8421], ["O", 0.3175, 0.7406, 0.4762], ["O", 0.9783, 0.5514, 0.7149], ["Hf", 0.5904, 0.1474, 0.5813], ["O", 0.2588, 0.0288, 0.6714], ["La", 0.4455, 0.1528, 0.676], ["O", 0.3605, 0.7104, 0.8172], ["O", 0.1345, 0.1158, 0.461], ["O", 0.2526, 0.7848, 0.6288], ["O", 0.1874, 0.191, 0.8859], ["O", 0.5517, 0.3186, 0.8937], ["O", 0.2677, 0.4266, 0.8933], ["O", 0.316, 0.8961, 0.7473], ["O", 0.7094, 0.4161, 0.9505], ["O", 0.5353, 0.4167, 0.4797], ["O", 0.8112, 0.196, 0.4861], ["La", 0.4337, 0.7183, 0.6046], ["La", 0.9359, 0.5506, 0.8217], ["Hf", 0.4514, 0.3176, 0.5201], ["O", 0.78, 0.9705, 0.6829], ["La", 0.5485, 0.6085, 0.7055], ["O", 0.5115, 0.7768, 0.541], ["La", 0.9413, 0.7451, 0.504], ["O", 0.3175, 0.0134, 0.9477], ["Hf", 0.2964, 0.8433, 0.8547], ["O", 0.7681, 0.2211, 0.8481], ["O", 0.3345, 0.1482, 0.7545], ["O", 0.6898, 0.8115, 0.9082], ["O", 0.5209, 0.281, 0.6224], ["O", 0.1439, 0.6201, 0.9705], ["O", 0.381, 0.3883, 0.9818], ["Hf", 0.6763, 0.0614, 0.8261], ["O", 0.0803, 0.0162, 0.5888], ["O", 0.4997, 0.5631, 0.868], ["La", 0.1317, 0.1933, 0.64], ["O", 0.9358, 0.9541, 0.4763], ["O", 0.3033, 0.3122, 0.6617], ["O", 0.9646, 0.7728, 0.8688], ["O", 0.2643, 0.8994, 0.55], ["O", 0.1494, 0.761, 0.7034], ["Hf", 0.1006, 0.3609, 0.8925], ["O", 0.4688, 0.5461, 0.6397], ["La", 0.6209, 0.4188, 0.8302], ["O", 0.5313, 0.9941, 0.7173], ["La", 0.1589, 0.0489, 0.7689], ["O", 0.7542, 0.0065, 0.9482], ["O", 0.9805, 0.0944, 0.6712], ["O", 0.1709, 0.8829, 0.8984], ["La", 0.3481, 0.3679, 0.7504], ["O", 0.0069, 0.0675, 0.82], ["O", 0.6074, 0.6182, 0.9825], ["Hf", 0.6167, 0.8967, 0.6716], ["O", 0.72, 0.8452, 0.4828], ["O", 0.9593, 0.9437, 0.7493], ["O", 0.7656, 0.6607, 0.5383], ["O", 0.697, 0.4638, 0.6854], ["O", 0.1835, 0.5322, 0.8097], ["O", 0.6442, 0.8105, 0.6126], ["La", 0.399, 0.2023, 0.8599], ["O", 0.8066, 0.9315, 0.8469], ["Hf", 0.6865, 0.3571, 0.7309], ["La", 0.7955, 0.3506, 0.63], ["O", 0.2461, 0.6749, 0.884], ["O", 0.9414, 0.5005, 0.4897], ["O", 0.1479, 0.3813, 0.7273], ["O", 0.3039, 0.2719, 0.4866], ["O", 0.5338, 0.1523, 0.805], ["O", 0.5925, 0.0785, 0.8832], ["O", 0.4496, 0.8424, 0.8846], ["O", 0.6487, 0.6088, 0.456], ["O", 0.0953, 0.6519, 0.4545], ["Hf", 0.976, 0.3717, 0.7203], ["O", 0.6499, 0.0794, 0.4506], ["O", 0.8466, 0.8998, 0.5493], ["O", 0.1409, 0.2678, 0.5719], ["O", 0.6192, 0.2947, 0.5443], ["O", 0.8125, 0.2546, 0.7021], ["O", 0.7432, 0.5768, 0.8382], ["Hf", 0.389, 0.4057, 0.6175], ["O", 0.8815, 0.4307, 0.5726], ["O", 0.9657, 0.7796, 0.9493], ["O", 0.3935, 0.4356, 0.5576], ["O", 0.142, 0.8619, 0.8124], ["O", 0.4159, 0.9937, 0.4762], ["O", 0.7825, 0.1117, 0.7768], ["Hf", 0.1355, 0.0488, 0.9169], ["La", 0.9159, 0.7637, 0.7062], ["Hf", 0.9631, 0.8817, 0.8142], ["O", 0.3975, 0.3848, 0.8207], ["Hf", 0.0876, 0.6953, 0.9084], ["O", 0.9661, 0.024, 0.9106], ["La", 0.75, 0.455, 0.5148], ["Hf", 0.1191, 0.8406, 0.5936], ["O", 0.9992, 0.2006, 0.7515]]}, "definitions": "The barrier for holes is the channel's valence edge less the insulator's, and that for electrons is the insulator's conduction edge less the channel's. By our own rule, the glass's valence edge passes over one filled level for every 20 anions, which in oxides usually puts it 0.2 to 0.7 eV under the highest, and with nitrogen can put it further. Its conduction edge passes over up to as many empty levels that are spread over fewer than ten atoms.", "run_times": ["r²SCAN and HSE06 on the channel's crystal in our DFT code (8 atoms): 46 s on 16 vCPUs (Intel Xeon).", "melt, quench and vibrations of the glass with PET-MAD, 6 runs (99 atoms): 818 to 2,254 s each on 4 vCPUs (AMD EPYC, Intel Xeon).", "r²SCAN relaxation of the glass in our DFT code, 6 runs (99 atoms): 129 to 934 s each on 16 vCPUs (AMD EPYC, Intel Xeon).", "levels of the glass in our DFT code, once with HSE06 and twice with dielectric-dependent PBE0, 6 runs (99 atoms): 466 to 1,230 s each on 16 vCPUs (AMD EPYC, Intel Xeon).", "melt and quench of the insulator on the channel with PET-MAD, 10 runs (221 atoms): 683 to 1,491 s each on 16 vCPUs (AMD EPYC, Intel Xeon).", "r²SCAN relaxation of the stack in our DFT code, 10 runs (221 atoms): 325 to 814 s each on 16 vCPUs (AMD EPYC, Intel Xeon)."]}